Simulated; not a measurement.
{"formula": "Cs2Np2PuTe6", "space_group": "C2/m", "property": "plasma frequency and Fermi velocity", "method": {"name": "r²SCAN+rVV10", "program": "The DFT code and BoltzTraP2 26.3.1", "known_error": "In our tests on 28 metals, its plasma frequencies missed the measured ones by 13% in the median and were mostly too high, most of all in the magnets Fe and FeSn, at 1.7 and 2.6 times the measured."}, "notes": ["BoltzTraP2 interpolated the bands from 355 irreducible k-points. The sums over the Fermi surface are at 300 K, without spin–orbit coupling. The plasma frequency is Drude's, unscreened. All electrons are taken to have one mean free path λ, which isn't calculated. Correlations that make electrons heavier are left out.", "In reality an actinide's 5f bands are much changed by spin–orbit coupling and by correlation, which are left out, so these figures are only a rough guide wherever those bands reach the Fermi level.", "These are the figures of the magnetic order that is given, and can change much with that order.", "The remaining notes are on the crystal's structure and ground state.", "A partly filled 5f shell has several states in r²SCAN, and a calculation can end in one that is up to 0.1 eV per atom above the lowest, with another gap and another ranking of the magnetic orders. In our tests, r²SCAN's volumes for metals with moments on uranium, plutonium or americium ran from 6% too small to 15% too large.", "The ground state's moments on neptunium and plutonium are the spins alone, without the orbital moments that spin–orbit coupling brings. The real moments on neptunium and plutonium, and their order, may be quite different, and in many such metals they vanish.", "DFT can miss strong correlation in the 5f bands of neptunium and plutonium, so the real states at the Fermi level may be quite different.", "r²SCAN+rVV10 can give a metal moments that are too large, or that the real one lacks, and can choose the wrong order."], "caution": "Some of these results are doubtful; see the notes after them.", "values": {"plasma_frequency_eV": 0.25, "rms_fermi_velocity_1e5_m_per_s": 1.29, "resistivity_times_mean_free_path_1e-16_ohm_m2": null, "lowest_plasma_frequency_eV": 0.03, "highest_plasma_frequency_eV": 0.31, "resistivity_times_mean_free_path_along_best_axis_1e-16_ohm_m2": 716, "resistivity_times_mean_free_path_along_worst_axis_1e-16_ohm_m2": null, "spin_polarisation_of_current_percent": 100}, "structure": {"cell": {"a": 7.748, "b": 13.432, "c": 9.445, "beta": 106.17}, "sites": [["Cs", "4g", 0, 0.1672, 0], ["Np", "4h", 0, 0.3326, 0.5], ["Pu", "2c", 0, 0, 0.5], ["Te", "4i", 0.2662, 0, 0.3082], ["Te", "8j", 0.2316, 0.1636, 0.6933]], "relaxed_in": "r²SCAN+rVV10", "starting_structure": "a calculated one from the Alexandria database"}, "ground_state": {"method": "r²SCAN+rVV10", "program": "dft", "energy_above_hull_meV_per_atom": 14, "magnetic_order": "ferromagnetic"}, "notes_on_the_results": {"notes": ["The plasma frequency is 0.31 eV along a, 0.30 along b and 0.03 normal to the ab plane, with a root mean square of 0.25.", "The resistivity times λ is 716 × 10⁻¹⁶ Ω m² along a, 783 along b and 39000 normal to the ab plane, with a harmonic mean of 1100. A product of over 999 isn't given as a value, since it is only rough, and the k-mesh's noise can make it far too low.", "The mean plasma frequency is 0.25 eV for the majority spin and 0.00 eV for the minority spin, which add in squares. In these sums the two spins have 0.06 and 0.00 states per eV and atom. With one relaxation time, the current's spin polarisation is 100%, in favour of the majority spin.", "A plasma frequency under 0.2 eV may be mostly the k-mesh's noise.", "In this method it has few carriers, whose number rests on a slight overlap of the bands, so these figures are only rough.", "The remaining notes are on the crystal's structure and ground state.", "The ground state's bands, in r²SCAN+rVV10, touch or overlap only slightly, and that functional can close a real gap.", "Spin–orbit coupling takes the ground state's density of states at the Fermi level from 0.10 to 0.33 per eV per atom."]}, "run_times": {"this_property": ["r²SCAN+rVV10 single point with band energies, 5 runs (11 atoms, 240 k-points, spin-polarised): from 9.7 min (bands at 138 k-points) to 14 min (bands at 320 k-points) on 32 vCPUs, summing to 56 min.", "BoltzTraP2, band interpolation and Boltzmann transport, 3 runs (11 atoms): from 3 s (6 bands, 55 irreducible k-points) to 3 s (7 bands, 355 irreducible k-points) on 4 vCPUs (AMD EPYC), summing to 9 s.", "Together these used 30 vCPU-hours."]}}